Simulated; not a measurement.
{"formula": "Na4CuMo3O12", "space_group": "P-1", "property": "a calculation that gave no result", "of": {"calculation": "magnetocrystalline anisotropy", "settings": {"functional": "r2SCAN", "self-consistent": false}}, "method": {"name": "magnetocrystalline anisotropy, for the crystal as relaxed in r²SCAN+U (U = 3 eV on Cu and 2.7 eV on Mo)", "program": "dft"}, "notes": ["The remaining notes are on the crystal's structure and ground state.", "In our tests on ten oxides and oxychlorides of divalent Cu, the gap in r²SCAN with a U missed measured ones by 0.4 eV on average, and was from 1.0 too narrow to 0.4 too wide.", "r²SCAN+U can choose the wrong magnetic order, or give one to a crystal that really has none."], "structure": {"cell": {"a": 9.321, "b": 10.224, "c": 12.946, "alpha": 105.21, "beta": 93.14, "gamma": 106.28}, "sites": [["Na", "1a", 0, 0, 0], ["Na", "1g", 0, 0.5, 0.5], ["Na", "2i", -0.0057, 0.2462, 0.2589], ["Na", "2i", 0.1248, 0.9115, 0.4675], ["Na", "2i", 0.2219, 0.0088, 0.2367], ["Na", "2i", 0.2281, 0.516, 0.739], ["Na", "2i", 0.4411, 0.9995, 0.8754], ["Na", "2i", 0.4806, 0.6383, 0.1072], ["Na", "2i", 0.518, 0.1127, 0.6411], ["Cu", "2i", 0.1414, 0.4237, 0.9641], ["Cu", "2i", 0.4651, 0.5147, 0.3744], ["Mo", "2i", 0.1664, 0.1427, 0.7549], ["Mo", "2i", 0.1671, 0.6245, 0.2433], ["Mo", "2i", 0.1923, 0.7524, 0.9853], ["Mo", "2i", 0.23, 0.2852, 0.4756], ["Mo", "2i", 0.3814, 0.278, 0.1178], ["Mo", "2i", 0.3897, 0.7709, 0.5974], ["O", "2i", -0.0009, 0.7337, 0.0033], ["O", "2i", 0.0381, 0.2694, 0.4776], ["O", "2i", 0.0456, 0.0174, 0.807], ["O", "2i", 0.0415, 0.5072, 0.2996], ["O", "2i", 0.1114, 0.0928, 0.6154], ["O", "2i", 0.121, 0.5635, 0.0978], ["O", "2i", 0.1584, 0.3191, 0.8184], ["O", "2i", 0.1617, 0.7986, 0.2951], ["O", "2i", 0.204, 0.1808, 0.1405], ["O", "2i", 0.2136, 0.8484, 0.8908], ["O", "2i", 0.2189, 0.6762, 0.6311], ["O", "2i", 0.2457, 0.5943, 0.9263], ["O", "2i", 0.2466, 0.1158, 0.4193], ["O", "2i", 0.2706, 0.3886, 0.3823], ["O", "2i", 0.3096, 0.8555, 0.1064], ["O", "2i", 0.3251, 0.3732, 0.6125], ["O", "2i", 0.3556, 0.1415, 0.78], ["O", "2i", 0.3557, 0.8773, 0.5171], ["O", "2i", 0.3571, 0.6309, 0.2745], ["O", "2i", 0.3608, 0.39, 0.0365], ["O", "2i", 0.4675, 0.1572, 0.0468], ["O", "2i", 0.4751, 0.6455, 0.5202], ["O", "2i", 0.4919, 0.1079, 0.2868], ["O", "2i", 0.4987, 0.3863, 0.2427]], "relaxed_in": "r²SCAN+U (U = 3 eV on Cu and 2.7 eV on Mo)", "starting_structure": "a measured one from the Crystallography Open Database"}, "ground_state": {"method": "r²SCAN+U", "program": "dft", "energy_above_hull_meV_per_atom": 13, "magnetic_order": "antiferromagnetic"}, "notes_on_the_results": {"notes": ["The anisotropy is not settled, since second variation couldn't be solved, and self-consistent runs alone aren't made for an order of so low a symmetry. The finest k-mesh has 12 points, with a smearing of 0.05 eV."]}, "run_times": {"this_calculation": ["r²SCAN single point with force-theorem magnetic anisotropy, stopped by an error (80 atoms, 12 k-points, spin-polarised): 12 min on 16 vCPUs (Intel Xeon).", "r²SCAN single point (80 atoms, 12 k-points, spin-polarised): 5.7 min on 16 vCPUs (Intel Xeon).", "pymatgen, Ewald sums of magnetic dipoles: 1 s on 4 vCPUs (AMD EPYC).", "Together these used 4.8 vCPU-hours."]}}